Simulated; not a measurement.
{"formula": "C28H16N4O2S2", "space_group": "P-1", "property": "refractive index and optical absorption", "method": {"name": "r²SCAN+rVV10 by independent particles, moved to HSE06's gap, without excitons, local fields, phonons or spin–orbit coupling", "program": "dft", "known_error": "In our tests on three crystals of molecules or rare-gas atoms the refractive index was 6 to 9% too high, partly because their relaxed cells are denser than the measured ones."}, "notes": ["Local fields, which are strong in a molecule or a molecular ion, would lower the index most along its bonds, and can halve the birefringence, though they hardly changed a carbonate's.", "The onsets rest on HSE06's gap, which is too narrow in such crystals, and leave out excitons, which lower a real edge and so take back much of that error, or reverse it. In our two tests, that gap lay 0.3 and 0.4 eV above the measured edge of absorption.", "Coordinates of k are in the reciprocal axes of the conventional cell."], "caution": "The crystal's structure or ground state is in some doubt; see the notes after the results.", "values": {"refractive_index_at_long_wavelengths": 2.49, "electronic_permittivity": 6.24, "refractive_index_at_589_nm": 1.62, "refractive_index_at_589_nm_by_polarisation": {"at 28° from b": 1.54, "at 30° from a": 1.15, "at 27° from c": 2.18}, "birefringence_at_long_wavelengths": 0.569, "birefringence_at_589_nm": 1.038, "abbe_number": null, "onset_of_direct_absorption_at_1_per_μm_eV": 0.78, "onset_above_band_gap_eV": 0.03, "onset_of_direct_absorption_at_10_per_μm_eV": 1.0, "direct_absorption_at_589_nm_per_μm": 19, "efficiency_of_an_ideal_solar_cell_0.5_μm_thick_by_direct_absorption_percent": 23.6}, "structure": {"cell": {"a": 7.054, "b": 8.5, "c": 9.169, "alpha": 89.71, "beta": 88.38, "gamma": 83.01}, "sites": [["C", "2i", 0.0033, 0.1069, 0.3832], ["C", "2i", 0.084, 0.8428, 0.4796], ["C", "2i", 0.0839, 0.9551, 0.3634], ["C", "2i", 0.1162, 0.304, 0.0143], ["C", "2i", 0.1688, 0.5776, 0.577], ["C", "2i", 0.1707, 0.6869, 0.4611], ["C", "2i", 0.2586, 0.632, 0.3276], ["C", "2i", 0.2586, 0.055, 0.9253], ["C", "2i", 0.305, 0.1236, 0.793], ["C", "2i", 0.3082, 0.8918, 0.9505], ["C", "2i", 0.4017, 0.0266, 0.6856], ["C", "2i", 0.4066, 0.7955, 0.8458], ["C", "2i", 0.4546, 0.8634, 0.7129], ["C", "2i", 0.4551, 0.0641, 0.5393], ["H", "2i", 0.0027, 0.1901, 0.2936], ["H", "2i", 0.017, 0.3263, 0.9248], ["H", "2i", 0.0476, 0.3508, 0.1154], ["H", "2i", 0.1501, 0.9195, 0.2589], ["H", "2i", 0.2437, 0.3619, 0.9906], ["H", "2i", 0.2668, 0.2485, 0.7712], ["H", "2i", 0.2706, 0.8416, 0.0544], ["H", "2i", 0.445, 0.6702, 0.8666], ["O", "2i", 0.1653, 0.1376, 0.0367], ["N", "2i", 0.1622, 0.4919, 0.6752], ["N", "2i", 0.3305, 0.5883, 0.2174], ["S", "2i", 0.4273, 0.2349, 0.4362]], "relaxed_in": "r²SCAN+rVV10", "starting_structure": "a measured one from the Crystallography Open Database"}, "ground_state": {"method": "r²SCAN+rVV10", "program": "dft", "energy_above_hull_meV_per_atom": 319, "magnetic_order": "none"}, "notes_on_the_results": {"notes": ["Every transition is moved up by 0.34 eV, which makes the least direct gap 0.78 eV, as in HSE06. The band gap in HSE06 is 0.75 eV, and without phonons nothing is absorbed between the two.", "The transition across r²SCAN+rVV10's least direct gap, at the zone-boundary point k = (0, 0.5, 0), is weak: its Kane energy 2|p|²/m is 0.17 eV, as a mean over polarisations. The first transition at that point whose mean Kane energy is 1 eV or more lies 0.83 eV higher.", "Some polarisation reaches 1 per μm at 0.78 eV, and at 1.33 eV all of them do, a spread of 0.55 eV. The first polarisation lies at 8° from a and the last at 17° from b, 68° apart.", "Up to 8 eV, the mean ε₂, smoothed by 0.1 eV, has 6 peaks, of which the lowest in energy and the most prominent are 4.5 at 1.0 eV, 6.3 at 1.7 eV, 4.5 at 3.5 eV and 3.7 at 6.0 eV.", "Light of 589 nm lies above the direct gap, so the index there is the real part of a complex one, which we haven't tested and which can change fast with the wavelength. The mean index doesn't rise from 656 nm to 486, where it is 1.83 and 1.38, so it has no Abbe number.", "The mean indices, the absorption, its onsets and the efficiency are from n and k averaged over the three principal polarisations, whose permittivities are the eigenvalues of the complex tensor. The electronic permittivity is the mean of those eigenvalues in the static limit, and so needn't be the mean index squared. At 589 nm the three polarisations have indices of 1.15, 1.56 and 2.16, and coefficients 4πk/λ of 0.81, 54 and 0.78 per μm. The principal polarisations aren't all linear here, so their indices differ from those of linear ones, which give the birefringence. The onsets that are given for single polarisations are for linear ones, which needn't be these. Where the polarisations differ much, a real film or powder can be far from their mean, depending on its grains' size and orientation. Strong transitions at lower photon energies push at least one polarisation's ε₁ near or below zero there. Local fields and those transitions' lifetimes would move and weaken that resonance, so the values at this wavelength are only rough.", "Sunlight (AM1.5G) offers 57.7 mA/cm² above the band gap of 0.75 eV, of which a film 500 nm thick on a mirror, with no reflection at its front, absorbs 54.7. With only the radiative loss of a perfect absorber with that gap, a film's efficiency would be 23.6%.", "The remaining notes are on the crystal's structure and ground state.", "Its volume ends 7% smaller than in the measured structure from which it began. The calculation leaves out thermal and zero-point expansion.", "In r²SCAN+rVV10, a gap as narrow as this crystal's is often half the real one, or less."]}, "run_times": {"this_property": ["HSE06 single point with band energies (52 atoms, 24 k-points, bands at 6 k-points): 32 s on 32 vCPUs (Intel Xeon).", "r²SCAN+rVV10 single point with independent-particle optics (52 atoms, 60 k-points, 216 bands, k·p interpolation between the k-points): 81 s on 16 vCPUs (Intel Xeon).", "r²SCAN+rVV10 single point with independent-particle optics (52 atoms, 60 k-points, 1 k-point for the optics, 58 empty bands): 30 s on 16 vCPUs (AMD EPYC).", "Together these used 47 vCPU-minutes."]}}